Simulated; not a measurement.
{"formula": "TmFe2Ge2", "space_group": "I4/mmm", "property": "plasma frequency and Fermi velocity", "method": {"name": "r²SCAN", "program": "Our DFT code and BoltzTraP2 26.3.1", "known_error": "In our tests on 28 metals, its plasma frequencies missed the measured ones by 13% in the median and were mostly too high, most of all in the magnets Fe and FeSn, at 1.7 and 2.6 times the measured."}, "notes": ["BoltzTraP2 interpolated the bands from 556 irreducible k-points. The sums over the Fermi surface are at 300 K, without spin–orbit coupling. The plasma frequency is Drude's, unscreened. All electrons are taken to have one mean free path λ, which isn't calculated. Correlations that make electrons heavier are left out.", "These are the figures of the magnetic order that is given, and can change much with that order.", "The remaining notes are on the crystal's structure and ground state.", "Tm is calculated as trivalent, with its 4f electrons held in the core, so their moment and levels are left out. Its PAW file is pslibrary's, regenerated with an added f projector that was set by agreement with VASP.", "r²SCAN can give a metal moments that are too large, or that the real one lacks, and can choose the wrong order."], "structure": {"cell": {"a": 3.876, "c": 10.846}, "sites": [["Tm", "2a", 0, 0, 0], ["Fe", "4d", 0, 0.5, 0.25], ["Ge", "4e", 0, 0, 0.3871]], "relaxed_in": "r²SCAN", "starting_structure": "a calculated one from the Materials Project"}, "values": {"plasma_frequency_eV": 3.97, "rms_fermi_velocity_1e5_m_per_s": 5.7, "resistivity_times_mean_free_path_1e-16_ohm_m2": 19.8, "lowest_plasma_frequency_eV": 3.74, "highest_plasma_frequency_eV": 4.38, "resistivity_times_mean_free_path_along_best_axis_1e-16_ohm_m2": 18.5, "resistivity_times_mean_free_path_along_worst_axis_1e-16_ohm_m2": 20.5, "spin_polarisation_of_current_percent": 65}, "ground_state": {"method": "r²SCAN", "program": "our DFT code", "energy_above_hull_meV_per_atom": 0, "magnetic_order_without_4f_moments": "ferromagnetic"}, "notes_on_the_results": {"notes": ["The plasma frequency is 3.74 eV in the ab plane and 4.38 along c, with a root mean square of 3.97.", "The resistivity times λ is 20.5 × 10⁻¹⁶ Ω m² in the ab plane and 18.5 along c, with a harmonic mean of 19.8.", "The mean plasma frequency is 3.61 eV for the majority spin and 1.65 eV for the minority spin, which add in squares. In these sums the two spins have 0.15 and 0.16 states per eV and atom, with root-mean-square velocities of 7.47 and 3.30 × 10⁵ m/s. With one relaxation time, the current's spin polarisation is 65%, in favour of the majority spin."]}, "run_times": {"this_property": ["Our DFT code, r²SCAN single point with band energies (5 atoms, 1,568 k-points, bands at 89 k-points, spin-polarised): 24 s on 4 vCPUs (AMD EPYC).", "Our DFT code, r²SCAN single point with band energies, 4 runs (5 atoms, 1,568 k-points, spin-polarised): from 13 s (bands at 244 k-points) to 17 s (bands at 556 k-points) on 16 vCPUs (AMD EPYC), summing to 57 s.", "BoltzTraP2, band interpolation and Boltzmann transport, 3 runs (5 atoms, 7 bands): from 9 s (89 irreducible k-points) to 12 s (556 irreducible k-points) on 4 vCPUs (AMD EPYC), summing to 32 s.", "Together these used 19 vCPU-minutes."]}}